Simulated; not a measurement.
{"formula": "BiSF", "space_group": "Pnma", "property": "relaxed structure and formation energy", "method": {"name": "r²SCAN+rVV10", "program": "dft", "known_error": "On layered crystals in our tests, it missed measured formation enthalpies by 0.08 eV per atom and volumes by 1.9% on average; but in 131 F-rich crystals, r²SCAN+rVV10, mostly without a U, made every volume smaller than the measured one, by 6% on average. Its competing phases and elements may have used any of our builds. Put on one zero, their energies agreed within 0.13 meV per atom in nine of ten, but about one magnetic run in fifty ended in another state."}, "notes": ["A learned potential took the relaxation's first steps, and DFT finished it. No distortion of lower symmetry was looked for, except any that an order of spins or orbitals brings, so the crystal may be unstable against one.", "The values with spin–orbit coupling rest on a further run, with no atom moved. All the others leave it out. In our tests on four compounds of Pb, formation energies lay 0.12 eV per atom below measured enthalpies on average without the coupling, and 0.03 below with it.", "The hull is built from a list of measured and predicted phases of these elements, in the same method. Most of those were relaxed by a learned potential and then loosely by DFT, which in a few left the potential's cell as it was.", "Without spin–orbit coupling, which lowers free atoms of Tl, Pb, Bi and Po, the cohesive energy is too high.", "The formation energy is relative to rhombohedral Bi, orthorhombic S₈ and F₂ molecules.", "Our list of phases has no other structure of this formula, so none was compared.", "Without spin–orbit coupling, the gap in r²SCAN+rVV10 of a compound of Pb, Bi or Po can be far wider than the real one, as it is in PbTe and Bi₂Te₃.", "With spin–orbit coupling a gap in r²SCAN+rVV10 is usually too narrow, so it needn't be nearer the real one than the gap without."], "values": {"formation_energy_eV_per_atom": -1.436, "energy_above_hull_meV_per_atom": 3, "cohesive_energy_eV_per_atom": 3.61, "band_gap_eV": 2.23, "gap_is_direct": false, "least_direct_gap_eV": 2.36, "density_g_per_cm3": 7.71, "volume_Å3_per_atom": 18.66, "magnetic_order": "none", "formation_energy_with_spin_orbit_eV_per_atom": -1.303, "band_gap_with_spin_orbit_eV": 1.74, "least_direct_gap_with_spin_orbit_eV": 1.87, "dimensions_of_bonding": 2, "is_polar": false, "nearest_neighbours_Å": {"Bi–F": 2.41, "Bi–S": 2.66}, "neighbours": {"Bi": "3 F (2 at 2.41 and 1 at 2.63 Å) and 5 S (1 at 2.66, 2 at 2.79 and 2 at 3.19 Å) [1 more F at 3.21 Å]", "S": "5 Bi (1 at 2.66, 2 at 2.79 and 2 at 3.19 Å)", "F": "3 Bi (2 at 2.41 and 1 at 2.63 Å)"}, "shortest_distances_of_other_pairs_Å": {"Bi–Bi": 3.92}, "lowest_mixture_of_other_formulas": [{"formula": "Bi2S3", "space_group": "Pnma", "share_of_atoms": 0.556, "formation_energy_eV_per_atom": -0.454, "structure_is_from": "the Materials Project"}, {"formula": "BiF3", "space_group": "Pnma", "share_of_atoms": 0.444, "formation_energy_eV_per_atom": -2.671, "structure_is_from": "the Materials Project"}], "energy_above_that_mixture_meV_per_atom": 3}, "structure": {"cell": {"a": 6.697, "b": 3.915, "c": 8.539}, "sites": [["Bi", "4c", 0.244, 0.25, 0.0888], ["S", "4c", 0.0314, 0.25, 0.8259], ["F", "4c", 0.1333, 0.25, 0.4541]], "relaxed_in": "r²SCAN+rVV10", "before_relaxation": {"source": "a calculated one from the Alexandria database", "space_group": "Pnma", "cell": {"a": 6.755, "b": 3.954, "c": 8.893}, "sites": [["Bi", "4c", 0.2405, 0.25, 0.0833], ["S", "4c", 0.0311, 0.25, 0.8295], ["F", "4c", 0.1326, 0.25, 0.4582]]}}, "notes_on_the_results": {"notes": ["Through its 5 S and 3 F, Bi shares faces with 2 Bi, edges with 6 Bi, and corners with 8 Bi.", "The strongest bonds, judged by their lengths, form layers, and the shortest contact between those is Bi–S at 3.19 Å. The longer bonds between the layers would make it count as three-dimensional if all were about 0.1 Å shorter, so calling it layered says little about how firmly the layers hold.", "No moments survive from a start with parallel spins.", "The band gap is indirect, from a point near k = (0.32, 0.25, 0) to the zone-boundary point k = (0.5, 0, 0.5). The least direct gap lies at a point near k = (0.4, 0, 0.33). Here k is in the reciprocal axes of the conventional cell."]}, "run_times": {"relaxation_and_ground_state": ["The learned potential PET-MAD, first guess at the structure, which DFT may not use (12 atoms): 19 s on 4 vCPUs (AMD EPYC).", "r²SCAN+rVV10 single point, 2 runs (12 atoms): 7 s (45 k-points) and 15 s (40 k-points, spin-polarised) on 4 vCPUs (AMD EPYC).", "r²SCAN+rVV10 relaxation (12 atoms, 40 k-points, 11 steps): 34 s on 4 vCPUs (AMD EPYC).", "r²SCAN+rVV10 relaxation (12 atoms, 168 k-points, 2 steps): 6 s on 16 vCPUs (AMD EPYC).", "r²SCAN+rVV10 single point with band energies (12 atoms, 54 k-points, bands at 86 k-points): 8 s on 16 vCPUs (AMD EPYC).", "r²SCAN+rVV10 single point with band energies, 2 runs (12 atoms, 54 k-points): 11 s (bands at 10 k-points) and 16 s (bands at 44 k-points) on 4 vCPUs (AMD EPYC).", "r²SCAN+rVV10+SOC single point with band energies, 2 runs (12 atoms, 45 k-points): 10 s (bands at 16 k-points) and 12 s (with a search for the band edges over many further k-points) on 16 vCPUs (AMD EPYC).", "Together these used 16 vCPU-minutes."]}}